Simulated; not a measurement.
{"formula": "Na5Hf2F13", "space_group": "C2/m", "property": "spin–orbit splittings at the band edges", "method": {"name": "r²SCAN with spin–orbit coupling", "program": "dft", "known_error": "In our tests on 11 semiconductors with no atom heavier than tellurium, r²SCAN's split-off energies were typically 5% under the measured ones (in Carrier and Wei, arXiv:cond-mat/0403409), while its gaps are usually too narrow, and its spin splittings have had only one test against measurement (Sakano et al., arXiv:1205.3005)."}, "notes": ["The bands, and so the gap, were made self-consistent with spin–orbit coupling, with no atom moved.", "The crystal has an inversion, which with time reversal keeps every level twofold, so no band's spins are split.", "Coordinates of k are in the reciprocal axes of the conventional cell.", "The remaining notes are on the crystal's structure and ground state.", "The gap of a halide in r²SCAN is typically 25 to 35% too narrow, by our tests."], "structure": {"cell": {"a": 11.526, "b": 5.476, "c": 8.376, "beta": 97.25}, "sites": [["Na", "2a", 0, 0, 0], ["Na", "4i", 0.164, 0, 0.4278], ["Na", "4i", 0.2777, 0, 0.8456], ["Hf", "4i", 0.4268, 0, 0.2558], ["F", "2d", 0, 0.5, 0.5], ["F", "8j", 0.0619, 0.2618, 0.2498], ["F", "8j", 0.1337, 0.2741, 0.9303], ["F", "8j", 0.1814, 0.2624, 0.6429]], "relaxed_in": "r²SCAN", "starting_structure": "a measured one from the Crystallography Open Database"}, "values": {"r²SCAN_gap_without_the_coupling_eV": 7.59, "r²SCAN_gap_with_the_coupling_eV": 7.59, "valence_top_at": "near k = (0.5, 0, −0.5)", "conduction_bottom_at": "Γ", "valence_spin_splitting_meV": 0, "valence_spin_splitting_coefficient_α_eV_Å": 0, "conduction_spin_splitting_meV": 0, "conduction_spin_splitting_coefficient_α_eV_Å": 0}, "ground_state": {"method": "r²SCAN", "program": "dft", "energy_above_hull_meV_per_atom": 0, "magnetic_order": "none"}, "notes_on_the_results": {"notes": ["Without the coupling, neither edge is a threefold level that lies clear of the other bands, so no split-off energy is given."]}, "run_times": {"this_property": ["r²SCAN+SOC single point with band energies (20 atoms, 36 k-points, with a search for the band edges over many further k-points): 24 s on 16 vCPUs (AMD EPYC)."]}}